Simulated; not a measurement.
{"formula": "Cr5Si3B", "space_group": "P6_3/mcm", "property": "surface energy and work function", "of": {"face": "(0 0 0 1)", "terminations": ["Cr (out of Cr2B), with Cr3Si3 at 1.18 Å beneath it as cut", "CrB (out of Cr2B), with Cr3Si3 at 1.18 Å beneath it as cut"]}, "method": {"name": "r²SCAN on a slab", "program": "dft", "known_error": "In our r²SCAN tests on four faces of Fe and Ni, work functions were 0.25 to 1.0 eV too low, and Fe's mean surface energy matched measurement; other magnets' are untested."}, "notes": ["The slab was started in the crystal's magnetic order, and no other was tried at the face.", "The surface stress is rough: in our test on one face of a metal, it went from 0.8 to 1.9 N/m with the mesh and the thickness.", "The moments are sizes, for each element's outermost atoms, however deep those lie. Each is within a sphere whose radius is about 0.4 of its atom's shortest bond, so a change in that bond at the face changes the value by that alone.", "The cut shares one plane's atoms unevenly between the two sides, and a face that ends in a whole plane can have very different values.", "The slab's two sides differ, so its energy and stress are their means, and any pair of numbers is in the order of the terminations.", "The slab is bare and stoichiometric. A learned potential (PET-OMat) chose its cut and starting positions, from which r²SCAN relaxed it, with its middle held. A reconstruction may have been missed, and no other thickness was tried.", "The remaining notes are on the crystal's structure and ground state.", "r²SCAN puts the magnetic metals Cr, Fe and Co too low in energy beside many of their compounds, so one that has been made can seem unstable, most of all where that element is among its competing phases.", "r²SCAN can give a metal moments that are too large, or that the real one lacks, and can choose the wrong order."], "structure": {"cell": {"a": 6.982, "c": 4.711}, "sites": [["Cr", "4d", "1/3", "2/3", 0], ["Cr", "6g", 0.2469, 0, 0.25], ["Si", "6g", 0.5986, 0, 0.25], ["B", "2b", 0, 0, 0]], "relaxed_in": "r²SCAN", "starting_structure": "a calculated one from the Materials Project", "slab": {"atoms": 54, "thickness_A": 14.1, "surface_cell": {"a": 6.98, "b": 6.98, "gamma": 120.0}}}, "values": {"mean_surface_energy_J_per_m2": 2.25, "work_function_eV": [3.82, 3.82], "mean_tensile_surface_stress_averaged_over_directions_N_per_m": -0.1, "outer_atoms_move_out_from_slab_middle_A": [{"Cr": 0.21}, {"Cr": 0.2, "B": -0.35}], "moment_within_spheres_of_topmost_atoms_μB": [{"Cr": 3.64}, {"Cr": 3.68}], "their_moment_within_spheres_in_the_crystal_μB": [{"Cr": 0.78}, {"Cr": 0.78}]}, "ground_state": {"method": "r²SCAN", "program": "dft", "energy_above_hull_meV_per_atom": 35, "magnetic_order": "ferromagnetic"}, "notes_on_the_results": {"notes": ["The cut breaks 33.2 Cr–Cr (2.36 to 2.93 Å), 28.4 Cr–Si (2.43 to 2.59 Å) and 7.1 Cr–B (2.09 Å) bonds per nm², besides 2.4 B–B (2.36 Å) contacts, for the two new faces together.", "Another cut of this face gives 2.24 J/m², as the mean of its two sides."]}, "run_times": {"this_property": ["The learned potential PET-OMat, first guess at the structure, which DFT may not use (18 atoms): 10 s on 4 vCPUs (AMD EPYC).", "The learned potential PET-OMat, screening and relaxations of candidate slabs, 4 runs: from 40 s (at most 96 atoms, 1 face) to 3.0 min (at most 96 atoms, 9 faces) on 16 vCPUs (AMD EPYC), summing to 6.0 min.", "r²SCAN relaxation in a fixed cell, 4 runs (spin-polarised, cell with vacuum): from 89 s (36 atoms, 48 k-points, 5 steps) to 19 min (54 atoms, 30 k-points, 16 steps) on 16 vCPUs (AMD EPYC), summing to 24 min.", "r²SCAN single point, 7 runs (spin-polarised): from 21 s (18 atoms, 896 k-points) to 7.5 min (54 atoms, 56 k-points, cell with vacuum) on 16 vCPUs (AMD EPYC), summing to 15 min.", "Together these used 12 vCPU-hours.", "These runs were for 4 cuts of its faces together."]}}